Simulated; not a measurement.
{"formula": "Li3PrBi2", "space_group": "P-3m1", "property": "surface energy and work function", "of": {"face": "(1 0 -1 0)", "termination": "Li (out of LiBi), with Bi (out of LiBi) at 1.36 Å and LiPr at 2.71 Å beneath it as cut"}, "method": {"name": "r²SCAN on a slab", "program": "our DFT code", "known_error": "In our r²SCAN tests, work functions were 0.2 eV too low on average and up to 0.7 (37 faces of 16 crystals), and five elements' mean surface energies within 21% of measurement; compounds' are untested."}, "notes": ["The surface stress is rough: in our test on one face of a metal, it went from 0.8 to 1.9 N/m with the mesh and the thickness.", "The cut isn't flat, but goes round some atoms.", "The cut breaks 17.0 Li–Bi (2.82 to 3.28 Å), 11.3 Li–Li (2.93 Å), 11.3 Li–Pr (3.81 Å) and 5.7 Pr–Bi (3.33 Å) bonds per nm², for the two new faces together.", "The slab is bare and stoichiometric. A learned potential (PET-OMat) chose its cut and starting positions, from which r²SCAN relaxed it. A reconstruction may have been missed, and no other thickness was tried.", "The values leave out spin–orbit coupling.", "The remaining notes are on the crystal's structure and ground state.", "Pr is calculated as trivalent, with its 4f electrons held in the core, so their moment and levels are left out. Its PAW file is pslibrary's, regenerated with an added f projector that was set by agreement with VASP.", "The ground state's values with spin–orbit coupling are our DFT code's without it, plus the changes that VASP finds in r²SCAN, since our DFT code can't add it with our PAW files that hold 4f electrons in the core."], "caution": "Some of these results are doubtful; see the notes after them.", "structure": {"cell": {"a": 4.703, "c": 7.523}, "sites": [["Li", "1a", 0, 0, 0], ["Li", "2d", "1/3", "2/3", 0.1453], ["Pr", "1b", 0, 0, 0.5], ["Bi", "2d", "1/3", "2/3", 0.7555]], "relaxed_in": "r²SCAN", "starting_structure": "a measured one from the Crystallography Open Database", "slab": {"atoms": 24, "thickness_A": 16.3, "surface_cell": {"a": 4.7, "b": 7.52, "gamma": 90.0}}}, "values": {"surface_energy_J_per_m2": 0.71, "work_function_eV": null, "tensile_surface_stress_averaged_over_directions_N_per_m": 0.6, "outer_atoms_move_out_from_slab_middle_A": {"Li": 0.01}}, "ground_state": {"method": "r²SCAN", "program": "our DFT code", "energy_above_hull_meV_per_atom": 0, "magnetic_order_without_4f_moments": "none"}, "notes_on_the_results": {"notes": ["The crystal has next to no gap, but the slab has one of 0.29 eV, and its Fermi level is taken at the middle of that. So its levels are unreliable, and aren't given as values.", "The remaining notes are on the crystal's structure and ground state.", "The ground state's bands, in r²SCAN, touch or overlap only slightly, and that functional can close a real gap."]}, "run_times": {"this_property": ["The learned potential PET-OMat, first guess at the structure, which DFT may not use (6 atoms): 8 s on 4 vCPUs (AMD EPYC).", "The learned potential PET-OMat, screening and relaxations of candidate slabs, 3 runs (at most 112 atoms): from 55 s (1 face) to 6.0 min (13 faces) on 16 vCPUs (AMD EPYC), summing to 8.7 min.", "Our DFT code, r²SCAN relaxation in a fixed cell, 4 runs (cell with vacuum): from 18 s (24 atoms, 40 k-points, 5 steps) to 52 s (48 atoms, 20 k-points, 4 steps) on 16 vCPUs, summing to 2.2 min.", "Our DFT code, r²SCAN single point, 6 runs: from 17 s (24 atoms, 84 k-points, cell with vacuum) to 61 s (48 atoms, 42 k-points, cell with vacuum) on 16 vCPUs (AMD EPYC), summing to 2.9 min.", "Our DFT code, r²SCAN single point, 2 runs (6 atoms): 1.7 min (1,536 k-points) and 1.8 min (1,596 k-points) on 4 vCPUs (Intel Xeon).", "Our DFT code, r²SCAN single point with band energies, 3 runs (cell with vacuum): from 32 s (24 atoms, 84 k-points, bands at 22 k-points) to 75 s (48 atoms, 42 k-points, bands at 17 k-points) on 16 vCPUs (AMD EPYC), summing to 2.4 min.", "Together these used 4.5 vCPU-hours.", "These runs were for 4 cuts of its faces together."]}}